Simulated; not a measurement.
{"formula": "ZnIn2Se3S", "space_group": "P1", "property": "dielectric response", "method": {"name": "r²SCAN perturbation theory for the field, and r²SCAN+rVV10 finite displacements for the vibrations, at 0 K", "program": "dft", "known_error": "In our tests against measurements, in r²SCAN, electronic permittivities of main-group and closed-shell compounds were typically 4% too high (65 crystals), and static ones under 20 were 4% off (85, mostly measured at room temperature)."}, "notes": ["The indices and the reflectance, at normal incidence, hold well below the gap and above the vibrations, and the polarisability is by Clausius and Mossotti's relation. A single permittivity is a mean over directions, and the single index and the reflectance follow from the mean electronic permittivity. The principal indices are listed lowest first, and the birefringence is their spread.", "Tensors have x along a and y in the plane of a and b, and a Born tensor is that of the atom at its site's listed position, with a row for each direction of the field. An element's sites are numbered in the structure's order.", "The listed frequencies are harmonic, at Γ and transverse, with each degenerate set given once. Stability away from Γ wasn't calculated.", "The static permittivity is for a cell that keeps its shape, so it leaves out any part from a piezoelectric strain.", "The remaining notes are on the crystal's structure and ground state.", "The gap in r²SCAN+rVV10 is typically 20 to 30% too narrow, by our tests."], "values": {"static_permittivity": 9.89, "electronic_permittivity": 6.55, "ionic_permittivity": 3.34, "refractive_index": 2.56, "principal_refractive_indices": [2.536, 2.568, 2.576], "birefringence": 0.041, "reflectance_below_the_gap": 0.192, "electronic_polarisability_Å3_per_formula_unit": 28.2, "static_permittivity_tensor": [[9.61, 0.06, -0.09], [0.06, 9.71, -0.13], [-0.09, -0.13, 10.4]], "electronic_permittivity_tensor": [[6.56, -0.08, 0.06], [-0.08, 6.56, 0.05], [0.06, 0.05, 6.54]], "born_charges_e": [{"site": "Zn", "mean": 2.05, "tensor": [[2.16, -0.4, -0.02], [0.42, 2.1, 0.01], [-0.03, 0.05, 1.9]]}, {"site": "In1", "mean": 2.81, "tensor": [[2.84, 0.6, 0.01], [-0.56, 2.92, -0.03], [0.04, -0.05, 2.67]]}, {"site": "In2", "mean": 2.82, "tensor": [[2.58, -0.22, 0.01], [0.17, 2.6, 0.01], [-0.03, -0.05, 3.29]]}, {"site": "Se1", "mean": -1.86, "tensor": [[-1.9, -0.41, 0.52], [-0.44, -1.77, -0.37], [0.37, -0.27, -1.89]]}, {"site": "Se2", "mean": -1.82, "tensor": [[-1.72, 0.43, 0.35], [0.42, -1.86, 0.37], [0.38, 0.42, -1.88]]}, {"site": "Se3", "mean": -1.84, "tensor": [[-1.9, -0.43, -0.49], [-0.43, -1.77, 0.5], [-0.39, 0.36, -1.86]]}, {"site": "S", "mean": -2.17, "tensor": [[-2.06, 0.43, -0.38], [0.42, -2.21, -0.48], [-0.33, -0.46, -2.23]]}], "infrared_active_frequencies_cm-1": [69, 71, 79, 87, 94, 107, 152, 186, 188, 198, 201, 205, 206, 212, 218, 238, 298, 306], "permittivity_that_each_adds": [0.08, 0.09, 0.08, 0.02, 0.06, 0.41, 0.02, 0.34, 0.2, 0.12, 0.27, 0.28, 0.38, 0.44, 0.01, 0.07, 0.21, 0.26], "other_optical_frequencies_cm-1": [], "highest_polar_longitudinal_frequency_cm-1": 327}, "structure": {"cell": {"a": 5.64, "b": 5.649, "c": 6.952, "alpha": 66.15, "beta": 66.18, "gamma": 89.61}, "sites": [["Zn", "1a", 0, 0, 0], ["In", "1a", 0.5071, 0.4895, 0.0034], ["In", "1a", 0.756, 0.2444, 0.5091], ["Se", "1a", 0.1366, 0.0735, 0.2685], ["Se", "1a", 0.3513, 0.8616, 0.7384], ["Se", "1a", 0.6067, 0.6475, 0.2692], ["S", "1a", 0.9011, 0.3707, 0.7541]], "relaxed_in": "r²SCAN+rVV10", "starting_structure": "a calculated one from the Open Quantum Materials Database"}, "ground_state": {"method": "r²SCAN+rVV10", "program": "dft", "energy_above_hull_meV_per_atom": 10, "magnetic_order": "none"}, "notes_on_the_results": {"notes": ["Of the 3.34 that the ions add to the mean permittivity, 0.44 comes from the vibration at 212 cm⁻¹ (kinetic energy 58% Se and 40% In), 0.41 from that at 107 cm⁻¹ (49% In and 37% Se) and 0.38 from that at 206 cm⁻¹ (64% Se, 22% In and 12% Zn). The polar vibrations' mean frequency, weighted by what each adds and taken over inverse squares, is 157 cm⁻¹. That leaves out those under 71 cm⁻¹, which together add only 0.08.", "The lowest optical vibration's kinetic energy is 48% In, 38% Se and 12% Zn, and the highest one's 88% S and 11% In."]}, "run_times": {"this_property": ["r²SCAN+rVV10 finite-difference Γ-point phonons with their ground state (7 atoms, 96 k-points): 2.3 min on 16 vCPUs (AMD EPYC).", "r²SCAN DFPT permittivity and Born charges with their ground state (7 atoms, 96 k-points, 294-point k-mesh for the density and further k-points of its own for the field's response): 84 s on 16 vCPUs (AMD EPYC).", "Together these used 59 vCPU-minutes."]}}